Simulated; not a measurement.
{"formula": "Rb2CdPb", "space_group": "Cmcm", "property": "refractive index and optical absorption", "method": {"name": "r²SCAN by independent particles, moved to HSE06's gap, without excitons, local fields, phonons or spin–orbit coupling", "program": "dft", "known_error": "In our tests on 54 crystals with direct gaps over 1.2 eV, it missed the refractive index measured below the gap by 3% on average, while Abbe numbers were about a quarter too high, and absorption near the edge was often only half the measured."}, "notes": ["If p, d or f levels of Pb form a band edge, spin–orbit coupling mixes them, which can brighten a weak or forbidden transition, though not one that parity forbids, and can shrink the spread between polarisations.", "The remaining notes are on the crystal's structure and ground state.", "Without spin–orbit coupling, the gap in r²SCAN of a compound of Pb, Bi or Po can be far wider than the real one, as it is in PbTe and Bi₂Te₃."], "caution": "Some of these results are doubtful; see the notes after them.", "values": {"refractive_index_at_long_wavelengths": 3.5, "electronic_permittivity": 12.3, "refractive_index_at_589_nm": 3.39, "refractive_index_at_589_nm_by_polarisation": {"along a": 2.05, "along b": 3.8, "along c": 4.01}, "birefringence_at_long_wavelengths": 0.778, "birefringence_at_589_nm": 1.954, "abbe_number": null, "onset_of_direct_absorption_at_1_per_μm_eV": 0.7, "onset_above_band_gap_eV": 0.31, "onset_of_direct_absorption_at_10_per_μm_eV": 1.47, "direct_absorption_at_589_nm_per_μm": 76, "efficiency_of_an_ideal_solar_cell_0.5_μm_thick_by_direct_absorption_percent": 7.7}, "structure": {"cell": {"a": 11.534, "b": 8.799, "c": 6.793}, "sites": [["Rb", "8g", 0.171, 0.3527, 0.25], ["Cd", "4a", 0, 0, 0], ["Pb", "4c", 0, 0.7397, 0.25]], "relaxed_in": "r²SCAN", "starting_structure": "a calculated one, made by putting other elements into a structure from the Materials Project or the Crystallography Open Database and relaxing it with the learned potential PET-OMat"}, "ground_state": {"method": "r²SCAN", "program": "dft", "energy_above_hull_meV_per_atom": 0, "magnetic_order": "none"}, "notes_on_the_results": {"notes": ["Every transition is moved up by 0.13 eV, which makes the least direct gap 0.60 eV, as in HSE06. The band gap in HSE06 is 0.38 eV, and without phonons nothing is absorbed between the two.", "The transition across r²SCAN's least direct gap, at Γ, is weak: its Kane energy 2|p|²/m is 0.28 eV, as a mean over polarisations (0.83 along a, 0.00 along b and 0.00 along c). The first transition at that point whose mean Kane energy is 1 eV or more lies 0.48 eV higher.", "Some polarisation reaches 1 per μm at 0.62 eV, and at 1.00 eV all of them do, a spread of 0.38 eV. By axis, it is first reached at 0.62 eV along a, 0.90 eV along b and 1.00 eV along c.", "Up to 8 eV, the mean ε₂, smoothed by 0.1 eV, has peaks of 26 at 2.0 eV and 4.6 at 4.8 eV.", "Light of 589 nm lies above the direct gap, so the index there is the real part of a complex one, which we haven't tested and which can change fast with the wavelength. The mean index doesn't rise from 656 nm to 486, where it is 4.25 and 1.68, so it has no Abbe number.", "Sunlight (AM1.5G) offers 67.1 mA/cm² above the band gap of 0.38 eV, of which a film 500 nm thick on a mirror, with no reflection at its front, absorbs 59.2 by direct transitions. With only the radiative loss of a perfect absorber with that gap, a film's efficiency would be 7.7%.", "Spin–orbit coupling, which is left out, widens the least direct gap by 0.13 eV, and may move the onsets by as much.", "The onsets share the error of HSE06's gap. In our tests on 27 semiconductors to which it gave under 1 eV, HSE06 missed the measured gap by 0.2 eV on average."]}, "run_times": {"this_property": ["HSE06 single point with band energies (8 atoms, 54 k-points, bands at 7 k-points): 32 s on 16 vCPUs (Intel Xeon).", "r²SCAN single point with independent-particle optics (8 atoms, 90 k-points, 110 bands, k·p interpolation between the k-points): 62 s on 4 vCPUs (Intel Xeon).", "r²SCAN single point with independent-particle optics (8 atoms, 90 k-points, 1 k-point for the optics, 12 empty bands): 20 s on 4 vCPUs (Intel Xeon).", "Together these used 14 vCPU-minutes."]}}